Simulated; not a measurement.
{"formula": "TlUO3", "space_group": "Pm-3m", "property": "orbital make-up of the electronic states", "method": {"name": "r²SCAN+U (U = 1 eV on uranium), with Löwdin's projections of the states", "program": "dft", "known_error": "We haven't tested it with a U on an f shell, and without a U another choice of orbitals often changes a share by 10 to 60% of itself, and typically moves a centre by 0.1 eV, or by 0.3 for an early metal's d and 0.7 for a metal's p."}, "notes": ["The DFT code projects the states on free atoms' orbitals, made orthogonal by Löwdin's method, and our own script averages over energy, so counts and shares are approximate.", "A shell's centre is the mean energy of the middle 80% of its filled states, over all its element's atoms, and its marks are the means around their 10% and 90% points. Its count includes its share of the bonds, so a formally empty shell has one too.", "What a shell has below the lowest energy that is counted, as in the 2s bands of N, O and F, is left out, so its count can be short.", "Energies are from the valence-band top, and states are counted down to −12 eV, or −17 for Tl 6s. A shell may have gaps between its marks, so its centre is a mean and needn't be a level. Weight in a distant band can pull a mark far out, and the centre too.", "The U lowers the filled states of the shell that it acts on and raises the empty ones, so these figures depend on its size.", "In reality the 5f states of U are much changed by spin–orbit coupling and by correlation, which are left out, so their figures are only a rough guide.", "The shares of the highest filled and the lowest empty state are means over any states that are degenerate with them. Those within 0.3 eV can differ, since a flatter band nearby can outweigh that state.", "The rest of the states lies in shells that aren't named, such as most elements' outer s, or in no orbital, as between the atoms. Most metals' empty p shells aren't projected on, so their neighbours' counts and shares take in part of that weight.", "The d shell of U is wide enough to take in part of the neighbours' states, so its weight in the filled states can be too high.", "These states are calculated without spin–orbit coupling, which would split Tl 6p.", "The remaining notes are on the crystal's structure and ground state.", "The ground state's moments on uranium are the spins alone, without the orbital moments that spin–orbit coupling brings. The real moments on uranium, and their order, may be quite different, or they may vanish.", "In our tests on UO₂, CeO₂ and CeF₃, the gap in r²SCAN+U was about 1 to 3 eV too narrow (against the measured gaps in Chen and Kaltsoyannis, J. Phys. Chem. C 126, 11426, 2022; Lukens et al., Chemical Science, 2023; and Itoh et al., Journal of Luminescence, 2009).", "With spin–orbit coupling a gap in r²SCAN+U is usually too narrow, so it needn't be nearer the real one than the gap without.", "r²SCAN+U can choose the wrong magnetic order, or give one to a crystal that really has none."], "caution": "The crystal's structure or ground state is in some doubt; see the notes after the results.", "values": {"filled_shells": {"Tl 6s": {"electrons_per_atom": 1.8, "centre_eV": -3.25, "lower_mark_eV": -5.6, "upper_mark_eV": -0.9}, "Tl 6p": {"electrons_per_atom": 0.5, "centre_eV": -3.18, "lower_mark_eV": -4.7, "upper_mark_eV": -1.6}, "U 6d": {"electrons_per_atom": 1.6, "centre_eV": -4.17, "lower_mark_eV": -5.6, "upper_mark_eV": -2.5}, "U 5f": {"electrons_per_atom": 2.5, "centre_eV": -1.56, "lower_mark_eV": -3.5, "upper_mark_eV": -0.1}, "O 2p": {"electrons_per_atom": 4.6, "centre_eV": -2.74, "lower_mark_eV": -4.6, "upper_mark_eV": -1.4}}, "shares_within_0.3_eV_of_the_valence_band_top_percent": {"U 5f": 95, "Tl 6s": 3, "O 2p": 1}, "shares_within_0.3_eV_of_the_conduction_band_bottom_percent": {"U 5f": 92, "O 2p": 3, "Tl 6p": 2, "U 6d": 1, "the rest": 2}, "shares_of_the_highest_filled_state_percent": {"U 5f": 95, "Tl 6s": 5}, "shares_of_the_lowest_empty_state_percent": {"U 5f": 92, "Tl 6p": 4, "O 2p": 2, "the rest": 2}}, "structure": {"cell": {"a": 4.334}, "sites": [["Tl", "1a", 0, 0, 0], ["U", "1b", 0.5, 0.5, 0.5], ["O", "3c", 0, 0.5, 0.5]], "relaxed_in": "r²SCAN+U (U = 1 eV on uranium)", "starting_structure": "a calculated one from the Materials Project"}, "ground_state": {"method": "r²SCAN+U", "program": "dft", "energy_above_hull_meV_per_atom": 0, "magnetic_order": "antiferromagnetic"}, "notes_on_the_results": {"notes": ["The remaining notes are on the crystal's structure and ground state.", "The electrons with a U may settle in several states, and this is the lowest that a search found in this cell."]}, "run_times": {"this_property": ["r²SCAN+U single point with density of states (10 atoms, 5×5×5 k-mesh, 11×11×11 k-mesh for the density of states, spin-polarised): 21 s on 16 vCPUs (Intel Xeon)."]}}